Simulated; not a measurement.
{"formula": "AgCrHfS4", "space_group": "Cm", "property": "relaxed structure and formation energy", "method": {"name": "r²SCAN", "program": "dft", "known_error": "On compounds other than oxides and halides in our tests, it missed measured formation enthalpies by 0.06 eV per atom and volumes by 1.6% on average. Its competing phases and elements may have used any of our builds. Put on one zero, their energies agreed within 0.13 meV per atom in nine of ten, but about one magnetic run in fifty ended in another state."}, "notes": ["A learned potential took the relaxation's first steps, and DFT finished it. No distortion of lower symmetry was looked for, except any that an order of spins or orbitals brings, so the crystal may be unstable against one.", "The values with spin–orbit coupling rest on a further run, with no atom moved and the spins started along c. All the others leave it out.", "The hull is built from a list of measured and predicted phases of these elements, in the same method. Most of those were relaxed by a learned potential and then loosely by DFT, which in a few left the potential's cell as it was.", "In our tests the cohesive energies of 22 transition metals missed by 0.4 eV per atom on average, and a compound carries its elements' errors in proportion.", "A label such as S1 counts that element's sites, in the structure's order.", "Its gap is called direct or indirect in the zone of the magnetic cell, which is twice as large as the crystal's primitive cell and folds its bands.", "r²SCAN can choose the wrong magnetic order, or give one to a crystal that really has none."], "caution": "Some of these results are doubtful; see the notes after them.", "structure": {"cell": {"a": 14.418, "b": 3.602, "c": 6.129, "beta": 116.98}, "sites": [["Ag", "2a", 0, 0, 0], ["Cr", "2a", 0.2532, 0, 0.2894], ["Hf", "2a", 0.7467, 0, 0.767], ["S", "2a", 0.135, 0, 0.4822], ["S", "2a", 0.358, 0, 0.0694], ["S", "2a", 0.6464, 0, 0.0186], ["S", "2a", 0.8591, 0, 0.5501]], "relaxed_in": "r²SCAN", "before_relaxation": {"source": "a calculated one from the Materials Project", "space_group": "Cm", "cell": {"a": 14.178, "b": 3.602, "c": 6.099, "beta": 114.62}, "sites": [["Ag", "2a", 0, 0, 0], ["Cr", "2a", 0.2555, 0, 0.2868], ["Hf", "2a", 0.7484, 0, 0.7521], ["S", "2a", 0.1352, 0, 0.4852], ["S", "2a", 0.3583, 0, 0.0517], ["S", "2a", 0.6506, 0, 0.0263], ["S", "2a", 0.8636, 0, 0.5334]]}}, "values": {"formation_energy_eV_per_atom": -1.172, "energy_above_hull_meV_per_atom": 27, "cohesive_energy_eV_per_atom": 4.68, "band_gap_eV": 1.2, "gap_is_direct": false, "least_direct_gap_eV": 1.29, "density_g_per_cm3": 5.46, "volume_Å3_per_atom": 20.26, "magnetic_order": "antiferromagnetic", "kind_of_order_is_decided_in_this_method": true, "net_moment_μB_per_formula_unit": 0.0, "formation_energy_with_spin_orbit_eV_per_atom": -1.17, "band_gap_with_spin_orbit_eV": 1.18, "dimensions_of_bonding": 3, "is_polar": true, "nearest_neighbours_Å": {"Cr–S": 2.43, "Hf–S": 2.52, "Ag–S": 2.58}, "neighbours": {"Ag": "6 S at 2.58 to 2.90 Å, 1 Cr at 3.26 Å and 1 Hf at 3.26 Å [AgS₆ octahedron, uneven bonds, angles 77 to 105°]", "Cr": "6 S at 2.43 to 2.48 Å [CrS₆ octahedron, angles 85 to 96°]", "Hf": "6 S (3 at 2.52, 1 at 2.55 and 2 at 2.56 Å) and 1 Ag at 3.26 Å [HfS₆ octahedron, angles 84 to 93°]", "S1": "1 Cr at 2.48 Å, 2 Hf at 2.52 Å and 1 Ag at 2.70 Å", "S2": "1 Cr at 2.44 Å, 2 Hf at 2.56 Å and 2 Ag at 2.90 Å", "S3": "2 Cr at 2.46 Å, 1 Hf at 2.55 Å and 2 Ag at 2.74 Å", "S4": "2 Cr at 2.43 Å, 1 Hf at 2.52 Å and 1 Ag at 2.58 Å"}, "shortest_distances_of_other_pairs_Å": {"Cr–Hf": 3.47, "Ag–Ag": 3.6, "Cr–Cr": 3.6, "Hf–Hf": 3.6}, "lowest_mixture_of_other_formulas": [{"formula": "AgCrS2", "space_group": "R-3m", "share_of_atoms": 0.571, "formation_energy_eV_per_atom": -0.744, "structure_is_by_analogy": true}, {"formula": "HfS2", "space_group": "P-3m1", "share_of_atoms": 0.429, "formation_energy_eV_per_atom": -1.804, "structure_is_from": "the Materials Project"}], "energy_above_that_mixture_meV_per_atom": 27}, "notes_on_the_results": {"notes": ["Through its 6 S, Ag shares faces with 1 Cr and 1 Hf, edges with 2 Ag, and corners with 6 Cr and 6 Hf. Through its 6 S, Cr shares a face with 1 Ag, edges with 2 Cr and 4 Hf, and corners with 6 Ag. Through its 6 S, Hf shares a face with 1 Ag, edges with 4 Cr and 2 Hf, and corners with 6 Ag.", "The formation energy is relative to fcc Ag, antiferromagnetic bcc Cr, hcp Hf and orthorhombic S₈.", "Another structure of this formula, one from the Materials Project in space group Imma, lies 23 meV per atom below the crystal. That structure has a formation energy of −1.195 eV per atom and 20.4 Å³ per atom, and is listed with 14 atoms in its primitive cell. On its own mesh of k-points, that structure's gap is 1.1 eV in r²SCAN (a full calculation may find another magnetic order, and a gap that differs by about 1 eV).", "The AgCrS₂ in the mixture lies 14 meV per atom below a measured form, which is in space group R3m (COD 1534298).", "Without a U, the gap in r²SCAN of a compound with moments on an open d shell can be several times too narrow."]}, "run_times": {"relaxation_and_ground_state": ["The learned potential PET-OMat, first guess at the structure, which DFT may not use (7 atoms): 8 s on 4 vCPUs (Intel Xeon).", "r²SCAN single point, 11 runs: from 8 s (7 atoms, 60 k-points, light settings) to 32 s (7 atoms, 288 k-points, spin-polarised) on 4 vCPUs (AMD EPYC), summing to 3.1 min.", "r²SCAN single point, 5 runs (spin-polarised): from 11 s (14 atoms, 40 k-points, light settings) to 41 s (28 atoms, 48 k-points, light settings) on 16 vCPUs (AMD EPYC), summing to 1.7 min.", "r²SCAN relaxation (7 atoms, 64 k-points, spin-polarised, 6 steps): 25 s on 4 vCPUs (AMD EPYC).", "r²SCAN single point with band energies, 3 runs (14 atoms, 144 k-points, spin-polarised): from 17 s (bands at 10 k-points) to 45 s (bands at 99 k-points) on 16 vCPUs (AMD EPYC), summing to 86 s.", "r²SCAN single point with band energies (14 atoms, 36 k-points, bands at 14 k-points, spin-polarised): 23 s on 4 vCPUs (AMD EPYC).", "r²SCAN+SOC single point with band energies (14 atoms, 36 k-points, bands at 14 k-points): 77 s on 16 vCPUs (AMD EPYC).", "Together these used 86 vCPU-minutes."]}}